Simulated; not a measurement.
{"formula": "Fe5Co", "space_group": "Cmmm", "property": "optical response and colour of a metal", "method": {"name": "r²SCAN", "program": "dft", "known_error": "In our tests on 21 metals, its reflectance near 633 nm missed the measured one by 4 percentage points in the median, but by 19 to 28 in copper, TiN and AuAl₂, and in an earlier test by 38 in VN."}, "notes": ["The spectrum is that of independent particles, without local fields or spin–orbit coupling. The free electrons' damping isn't calculated, but taken as 0.1 eV. The transitions between bands are smeared by 0.1 eV, and their lifetimes, which would smooth peaks and dips, are left out.", "A reflectance is a flat surface's at normal incidence, and the colour is that of its mirror reflection in daylight. They and ε are means over polarisations. The film is free-standing and has that mean ε, and the sunlight is AM1.5G. The sphere is far smaller than the wavelength, and a value for a range is a mean over photon energy.", "These are the figures of the magnetic order that is given, and can change much with that order. The plasma energy and colour can be far off if the moments are false.", "The lowest plasmon is taken as the first energy at which ε₁ rises through zero with an ε₂ under 2, or under 5 if that zero is sharp. The strongest peak of energy loss can lie far higher.", "The remaining notes are on the crystal's structure and ground state.", "r²SCAN puts the magnetic metals Cr, Fe and Co too low in energy beside many of their compounds, so one that has been made can seem unstable, most of all where that element is among its competing phases.", "r²SCAN can give a metal moments that are too large, or that the real one lacks, and can choose the wrong order."], "values": {"unscreened_plasma_energy_of_free_electrons_eV": 6.31, "least_unscreened_plasma_energy_over_polarisations_eV": 6.11, "polarisation_of_plasmon_and_onset": "none, as they are those of the mean ε", "lowest_plasmon_eV": 7.05, "interband_onset_eV": null, "reflectance_percent": {"450 nm": 51, "550 nm": 52, "633 nm": 54, "650 nm": 55}, "permittivity_at_633_nm": {"ε1": -1.4, "ε2": 19}, "interband_ε2": {"0.5 eV": 25, "0.75 eV": 19, "1 eV": 19, "1.25 eV": 22, "1.5 eV": 21, "2 eV": 18, "3 eV": 16, "5 eV": 6.0}, "plasmonic_quality_−ε1/ε2_at_633_nm": 0.07, "colour_CIELAB": {"L*": 78, "a*": 1, "b*": 2, "C*": 2}, "sunlight_absorbed_by_an_opaque_piece_percent": 39, "daylight_through_a_10_nm_film_percent": 24, "width_of_hyperbolic_range_eV": 0.0, "absorption_of_a_small_sphere_in_water_um2_per_um3": {"400 to 700 nm": 14, "700 to 1350 nm": 6.0}, "mean_interband_ε2_from_800_to_2500_nm": 20}, "structure": {"cell": {"a": 4.028, "b": 12.098, "c": 2.844}, "sites": [["Fe", "2a", 0, 0, 0], ["Fe", "4i", 0, 0.3358, 0], ["Fe", "4j", 0, 0.168, 0.5], ["Co", "2c", 0.5, 0, 0.5]], "relaxed_in": "r²SCAN", "starting_structure": "a calculated one from the Alexandria database"}, "ground_state": {"method": "r²SCAN", "program": "dft", "energy_above_hull_meV_per_atom": 5, "magnetic_order": "ferromagnetic"}, "notes_on_the_results": {"notes": ["The free electrons' plasma energy is 6.31 eV (6.3 along a, 6.1 along b and 6.6 along c). The mean ε₁ first rises through zero at 2.41 eV, but with an ε₂ of 18 that is too damped to count as a plasmon. The lowest zero that is sharp, or has little loss, is the plasmon at 7.05 eV. By axis, the lowest plasmons are: 7.05 eV (a zero at 2.12 eV is too damped) along a, 7.03 eV (a zero at 2.38 eV is too damped) along b and 7.08 eV (a zero at 2.88 eV is too damped) along c.", "Up to 8 eV, the mean ε₂ of the transitions between bands has a local peak of 6.2 at 7.6 eV. It is already over 1 at 0.3 eV, the lowest energy that is looked at, so no onset is given. A clear window, in which it stays under 1 just above the plasmon, is looked for only where the plasmon lies under 5 eV.", "The absorption of a small sphere of it in water has no strong, clear peak between 0.5 and 5 eV, but rises to 81 μm² per μm³ by 5 eV. The sphere's plasmon needs ε₁ near −3.5 and a small ε₂.", "From 2.13 eV to 2.88 eV, ε₁ is negative for one polarisation and positive for another, and that is the widest of several such stretches. But to count as hyperbolic it has to be larger in size than ε₂ in both, and no such range is 0.05 eV wide. Within that stretch it comes nearest at 2.32 eV, where ε is 0.86 + 18i along a, −0.20 + 18i along b and −1.2 + 18i along c."]}, "run_times": {"this_property": ["r²SCAN single point with independent-particle optics (6 atoms, 1,152 k-points, 54 empty bands, spin-polarised): 32 min on 4 vCPUs (AMD EPYC)."]}}